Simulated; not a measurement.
{"formula": "NiCO3", "space_group": "R-3c", "property": "an error bar on a formation energy", "method": {"name": "BEEF-vdW's ensemble, starting from the crystal as relaxed in r²SCAN+U (U = 2.4 eV on Ni)", "program": "VASP 6.6.1", "settings": {"compare": "elements"}, "run_in": "BEEF-vdW", "as_run": ["Energies in BEEF-vdW, by VASP. Each spread is one standard deviation over its ensemble of functionals, with the structures and densities held.", "The crystal was relaxed again in BEEF-vdW, from its ground state's magnetic order, and its volume grew by 4.7%."], "by_quantity": ["formation energy: BEEF-vdW, with its ensemble's spread"], "in_general": "The crystal, its elements and competing phases are relaxed in BEEF-vdW, a trained functional with an ensemble of variants (Wellendorff et al., 2012). Of our 124 nonmagnetic compounds, 65% had a measured enthalpy within one spread. BEEF-vdW's formation enthalpies were 0.18 eV per atom too shallow for insulators, 0.12 for carbides, nitrides and borides, and about right for intermetallics. The spread misses errors that all variants share, as in NiO. VASP gives the energies, their parts, forces and stresses, and ASE makes the ensemble's members from the parts. Our own scripts step the structures to their minima, take differences between phases, and work out the members' spread and shares."}, "notes": ["Energies in BEEF-vdW, by VASP. Each spread is one standard deviation over its ensemble of functionals, with the structures and densities held.", "It wasn't set against any competing phase.", "BEEF-vdW is run without the Hubbard U that the ground state had on Ni, so a partly filled shell's gap may shrink or close.", "All the ensemble's functionals are GGAs, so its spread leaves out what a U or exact exchange would do to d or f electrons with moments. Our 124 test compounds had no moments."], "structure": {"cell": {"a": 4.608, "c": 14.694}, "sites": [["Ni", "6b", 0, 0, 0], ["C", "6a", 0, 0, 0.25], ["O", "18e", 0.2787, 0, 0.25]], "relaxed_in": "r²SCAN+U (U = 2.4 eV on Ni)", "starting_structure": "a measured one from the Crystallography Open Database"}, "values": {"formation_energy_in_BEEF-vdW_in_eV_per_atom": -1.124, "spread_of_the_formation_energy_over_BEEF-vdW's_ensemble_in_eV_per_atom": 0.154}, "notes_on_the_results": {"notes": ["The crystal was relaxed again in BEEF-vdW, from its ground state's magnetic order, and its volume grew by 4.7%.", "Formation energy: −1.124 eV per atom, with a spread of 0.154, from ferromagnetic fcc Ni (space group Fm-3m), graphite (space group P6_3/mmc) and O₂ molecules."], "on_the_method": {"uncertainty_of_the_calculation": {"formation energy": "0.15 eV per atom"}}}, "run_times": {"this_calculation": ["VASP, BEEF-vdW single point, 2 runs (10 atoms, spin-polarised): 61 s (4×4×4 k-mesh, light settings) and 2.0 min (245 k-points) on 16 vCPUs.", "The learned potential PET-OMat, finite-difference Hessian to precondition DFT's relaxation (10 atoms): 10 s on 4 vCPUs (AMD EPYC).", "VASP, BEEF-vdW relaxation (10 atoms, 4×4×4 k-mesh, spin-polarised, 4 steps): 2.6 min on 16 vCPUs (Intel Xeon).", "VASP, BEEF-vdW single point with its error ensemble, 4 runs: from 32 s (4 atoms, 3,872 k-points) to 4.4 min (2 atoms, 1 k-point, spin-polarised) on 16 vCPUs, summing to 7.6 min.", "Together these used 3.5 vCPU-hours."]}}